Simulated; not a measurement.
{"formula": "YNbO4", "space_group": "C2/c", "property": "surface energy and band edges", "of": {"face": "(1 1 0)", "termination": "YO, with O at 0.44 Å beneath it as cut"}, "method": {"name": "r²SCAN on a slab, with HSE06 for the band edges that are marked so", "program": "dft", "known_error": "In our tests on ten faces, ionisation energies were on average 0.4 eV off in HSE06 and 0.8 in r²SCAN, and up to 1.1 and 1.7 too low (MgO), and seven faces' affinities 0.3 and 0.4 eV off on average, and up to 0.9 and 1.2; the surface energy is untested."}, "notes": ["The cut breaks 19.3 Y–O (2.31 to 2.41 Å) bonds per nm², for the two new faces together.", "The slab is bare and stoichiometric. A learned potential (PET-OMat) chose its cut and starting positions, from which r²SCAN relaxed it, with its middle held. A reconstruction may have been missed.", "The remaining notes are on the crystal's structure and ground state.", "In a wide-gap oxide of Ti, V, Nb, Ta, Mo or W, the gap in r²SCAN is typically 0 to 15% below the measured edge of absorption, by our tests."], "structure": {"cell": {"a": 7.084, "b": 10.985, "c": 5.093, "beta": 131.81}, "sites": [["Y", "4e", 0, 0.1285, 0.25], ["Nb", "4e", 0, 0.6081, 0.25], ["O", "8f", 0.1604, 0.2896, 0.6617], ["O", "8f", 0.2469, 0.4675, 0.2017]], "relaxed_in": "r²SCAN", "starting_structure": "a measured one from the Crystallography Open Database", "slab": {"atoms": 60, "thickness_A": 23.8, "surface_cell": {"a": 5.09, "b": 6.54, "gamma": 68.8}}}, "values": {"surface_energy_J_per_m2": 1.25, "ionisation_energy_eV": 5.66, "electron_affinity_eV": 1.51, "ionisation_energy_hse06_eV": 6.35, "electron_affinity_hse06_eV": 1.11, "gap_at_face_eV": 4.14, "tensile_surface_stress_averaged_over_directions_N_per_m": 1.4, "outer_atoms_move_out_from_slab_middle_A": {"O": 0.16, "Y": -0.31}}, "ground_state": {"method": "r²SCAN", "program": "dft", "energy_above_hull_meV_per_atom": 0, "magnetic_order": "none"}, "run_times": {"this_property": ["The learned potential PET-OMat, first guess at the structure, which DFT may not use (12 atoms): 9 s on 4 vCPUs (AMD EPYC).", "The learned potential PET-OMat, screening and relaxations of candidate slabs, 3 runs (at most 128 atoms): from 85 s (1 face) to 5.2 min (14 faces) on 16 vCPUs, summing to 8.2 min.", "r²SCAN relaxation in a fixed cell, 6 runs (cell with vacuum): from 23 s (24 atoms, 16 k-points, 5 steps) to 3.8 min (60 atoms, 12 k-points, 6 steps) on 16 vCPUs (AMD EPYC), summing to 11 min.", "r²SCAN single point, 7 runs: from 5 s (12 atoms, 80 k-points) to 17 s (24 atoms, 16 k-points, cell with vacuum) on 4 vCPUs (AMD EPYC), summing to 75 s.", "r²SCAN single point, 5 runs (16 k-points, cell with vacuum): from 9 s (36 atoms) to 65 s (60 atoms) on 16 vCPUs (AMD EPYC), summing to 2.6 min.", "r²SCAN single point with band energies, 3 runs (16 k-points, cell with vacuum): from 23 s (36 atoms, bands at 38 k-points) to 1.8 min (60 atoms, bands at 29 k-points) on 16 vCPUs, summing to 3.5 min.", "r²SCAN single point with band energies, 2 runs (12 atoms, 45 k-points, bands at 1 k-point): 4 s each on 4 vCPUs (AMD EPYC).", "HSE06 single point with band energies (12 atoms, 45 k-points, bands at 6 k-points): 56 s on 16 vCPUs (Intel Xeon).", "HSE06 single point, 3 runs (cell with vacuum): from 1.9 min (24 atoms, 9 k-points) to 12 min (36 atoms, 6 k-points) on 16 vCPUs, summing to 21 min.", "Together these used 13 vCPU-hours.", "These runs were for 3 cuts of its faces together."]}}